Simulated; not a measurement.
{"formula": "La6MoO12", "space_group": "R-3", "property": "point defect", "of": {"defect": "Zr on La's site"}, "method": {"name": "HSE06 supercell at one k-point, with the atoms held where r²SCAN left them after a search in PBEsol, and corrected for its size", "program": "VASP 6.6.1, with our DFT code for the band gap and the permittivities, and pydefect 0.10.1 for the correction", "known_error": "Twenty donors' levels were 0.13 eV from measured ones on average, but the eight deeper than 0.1 eV were 0.3 off and the worst 1.2."}, "notes": ["Charges from +1 to −1 were calculated, in a supercell of 57 atoms whose images lie 9.9 Å apart. There, at one mean-value k-point, away from Γ, VASP relaxed ten defect structures with PBEsol, and then, with r²SCAN, the best at each charge that the defect held. A relaxation stops, often at its first step in the second functional, once it is predicted to gain under 4 meV more in the first or 8 meV in the second, and that gain is counted. One that runs out of steps may have up to 50 meV left. The size correction (after Kumagai and Oba) uses a static permittivity of 22 to 36 by axis.", "Only the nearest neighbours are listed, so longer bonds may be left out.", "In such a compound of Mo, HSE06's gap may be too wide as well as too narrow, and the levels' depths err with it.", "The remaining notes are on the crystal's structure and ground state.", "The gap in r²SCAN is typically 20 to 30% too narrow, by our tests."], "caution": "Some of these results are doubtful; see the notes after them.", "values": {"host_band_gap_eV": 3.72, "stable_charges": [1, 0], "further_charges_may_be_stable": true, "transition_levels": [{"charges": "+1/0", "above_valence_band_eV": 2.78, "below_conduction_band_eV": 0.94}]}, "structure": {"cell": {"a": 10.294, "c": 9.939}, "sites": [["La", "18f", 0.0482, 0.2566, 0.6486], ["Mo", "3a", 0, 0, 0], ["O", "18f", 0.0375, 0.2277, 0.4046], ["O", "18f", 0.0403, 0.1754, 0.8939]], "relaxed_in": "r²SCAN", "starting_structure": "a calculated one from the Alexandria database"}, "ground_state": {"method": "r²SCAN", "program": "our DFT code", "energy_above_hull_meV_per_atom": 8, "magnetic_order": "none"}, "notes_on_the_results": {"notes": ["VASP then ran HSE06 on three of the defect's structures and on the perfect cell, with the atoms held. Those are the states that were stable in r²SCAN or might become so, with any other spin that lay lowest in PBEsol but that neither of the two could hold, and the hybrid hasn't tested any other charge. The valence-band top is the perfect cell's highest level, moved by r²SCAN's step from its k-point to the true top, and the gap of 3.7 eV is HSE06's by our DFT code.", "As the Fermi level rises through the gap, the defect's charge goes from +1 to 0. (+1/0) lies 2.78 eV above the valence-band top and 0.94 eV below the conduction-band bottom. No negative state was found to be stable in the gap (but no starting structure put a second electron into the first one's distortion).", "Counting from the valence-band top, the study from r²SCAN's energies, in the same gap, has (+1/0) at 2.70 eV. That study's energy at a charge of 0 isn't plain r²SCAN's, whose self-interaction tends to spread a carrier. The trapped electron's energy is taken from its orbital, as calculated in the same structure without that carrier.", "At a charge of +1, it has 6 O at 2.04 to 2.66 Å, where La had 7 O at 2.33 to 2.76 Å (of which 1 O is now 3.25 Å away), and lies 0.3 Å off the site. At a charge of 0, with one unpaired electron and 82% of the atoms' spin on one Mo, it has 5 O at 2.04 to 2.14 Å, where La had 7 O at 2.33 to 2.76 Å (of which 2 O are now 2.77 to 3.20 Å away), and lies 0.3 Å off the site.", "With self-interaction taken out, the study in r²SCAN traps an electron 1.02 eV from the conduction-band bottom, at a charge of 0. Methods can differ by half an eV or more on such a carrier, even on one structure.", "Where Zr has a partly filled d or f shell, its levels are less sure, since its structures and spins come from semilocal functionals, and a hybrid too can misplace such a shell. At a charge of −1 the extra electrons spread widely from each of the search's usual starting structures that settled in PBEsol, whose conduction band lies too low. A DX centre isn't ruled out."]}, "run_times": {"this_property": ["Our DFT code, r²SCAN single point (19 atoms, 54 k-points): 9 s on 4 vCPUs (Intel Xeon 6975P-C).", "Our DFT code, HSE06 single point with band energies (19 atoms, 54 k-points, bands at 2 k-points): 2.5 min on 16 vCPUs (AMD EPYC).", "Our DFT code, r²SCAN single point with band energies (19 atoms, 81 k-points, bands at 4 k-points): 19 s on 4 vCPUs (Intel Xeon Platinum 8488C).", "Our DFT code, r²SCAN DFPT Γ-point phonons, permittivity and Born charges with their ground state (19 atoms, 54 k-points, further k-points of its own for the field's response): 2.0 min on 4 vCPUs (Intel Xeon 6975P-C).", "pydefect, finite-size charge corrections, 17 runs: 2 to 3 s each on 4 vCPUs (AMD EPYC), summing to 46 s.", "Its runs, timed or not, include those on the perfect crystal, and the semilocal search for the defect's structures."]}}